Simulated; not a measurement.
{"formula": "Ti4Zn3Al2", "space_group": "C2/m", "property": "orbital make-up of the electronic states", "method": {"name": "r²SCAN, with Löwdin's projections of the states", "program": "our DFT code", "known_error": "In our tests on 61 crystals, our DFT code and VASP agreed within 0.05 eV on a centre and 1 point on a share nine times in ten, but another choice of orbitals often changes a share by 10 to 60% of itself, and typically moves a centre by 0.1 eV, or by 0.3 for an early metal's d and 0.7 for a metal's p."}, "notes": ["Our DFT code projects the states on free atoms' orbitals, made orthogonal by Löwdin's method, and our own script averages over energy, so counts and shares are approximate.", "A shell's centre is the mean energy of the middle 80% of its filled states, over all its element's atoms, and its marks are the means around their 10% and 90% points. Its count includes its share of the bonds, so a formally empty shell has one too.", "In our tests against measurement (in arXiv:1505.05245 and arXiv:2007.11150), r²SCAN put the d states of Zn and Cd 1.6 to 3.2 eV too high.", "Energies are from the Fermi level, and states are counted down to −17 eV. A shell may have gaps between its marks, so its centre is a mean and needn't be a level. Weight in a distant band can pull a mark far out, and the centre too.", "Densities of states are of both spins, and are converged to about 5%, except beside narrow peaks and in dips. Those at the Fermi level are averaged over about 0.1 eV, so beside a steep edge they take in its tail.", "The rest of the states lies in shells that aren't named, such as most elements' outer s, or in no orbital, as between the atoms. Most metals' empty p shells aren't projected on, so their neighbours' counts and shares take in part of that weight.", "The remaining notes are on the crystal's structure and ground state.", "r²SCAN can give a metal moments that are too large, or that the real one lacks, and can choose the wrong order."], "caution": "The crystal's structure or ground state is in some doubt; see the notes after the results.", "values": {"filled_shells": {"Ti 3d": {"electrons_per_atom": 3.1, "centre_eV": -1.47, "lower_mark_eV": -4.0, "upper_mark_eV": -0.3}, "Zn 3d": {"electrons_per_atom": 9.9, "centre_eV": -7.4, "lower_mark_eV": -7.8, "upper_mark_eV": -7.1}, "Al 3p": {"electrons_per_atom": 2.9, "centre_eV": -3.01, "lower_mark_eV": -6.7, "upper_mark_eV": -0.9}}, "states_at_the_fermi_level_per_eV_per_atom": 0.49, "mean_states_per_eV_per_atom_in_ranges_from_the_fermi_level": {"−1.5 to 0 eV": 0.73, "−0.3 to 0 eV": 0.63, "0 to 0.3 eV": 0.49, "0 to 1.5 eV": 0.7}, "shares_at_the_fermi_level_percent": {"Ti 3d": 74, "Al 3p": 8, "Zn 3d": 1, "the rest": 17}, "states_at_the_fermi_level_per_eV_per_atom_of_its_element": {"Ti 3d": 0.81, "Zn 3d": 0.015, "Al 3p": 0.19}}, "structure": {"cell": {"a": 9.247, "b": 3.786, "c": 8.459, "beta": 107.06}, "sites": [["Ti", "4i", 0.0211, 0, 0.6665], ["Ti", "4i", 0.3244, 0, 0.1136], ["Zn", "2a", 0, 0, 0], ["Zn", "4i", 0.3132, 0, 0.4423], ["Al", "4i", 0.3486, 0, 0.7773]], "relaxed_in": "r²SCAN", "starting_structure": "a calculated one from the Alexandria database"}, "ground_state": {"method": "r²SCAN", "program": "our DFT code", "energy_above_hull_meV_per_atom": 110, "magnetic_order": "antiferromagnetic", "kind_of_order_is_decided_in_this_method": false}, "notes_on_the_results": {"notes": ["Within 1.5 eV of the Fermi level the density of states, per eV and atom and averaged over about 0.1 eV, is highest (0.93) at the upper end of that range. Within 1.5 eV of the Fermi level it is lowest (0.47) at +0.15 eV.", "The remaining notes are on the crystal's structure and ground state.", "The magnetic order is undecided, since the lowest states are too close to rank with confidence."]}, "run_times": {"this_property": ["Our DFT code, r²SCAN single point with density of states (18 atoms, 400 k-points, 2,592-point k-mesh for the density of states, spin-polarised): 3.1 min on 16 vCPUs (AMD EPYC)."]}}